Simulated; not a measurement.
{"formula": "GaS", "space_group": "P6_3/mmc", "property": "the electronic permittivity and Born charges in a chosen functional, on the same structure", "method": {"name": "the electrons' response, starting from the crystal as relaxed in r²SCAN+rVV10", "program": "our DFT code", "settings": {"functional": "hse06"}, "run_in": "HSE06", "as_run": ["Our DFT code calculated the response to a field by perturbation theory in HSE06, on the structure from r²SCAN+rVV10."], "by_quantity": ["birefringence: HSE06, on the structure from r²SCAN+rVV10, of the electrons alone, at long wavelengths; in size", "electronic permittivity: HSE06, on the structure from r²SCAN+rVV10", "refractive index: HSE06, on the structure from r²SCAN+rVV10, of the electrons alone, at long wavelengths"], "in_general": "Perturbation theory in the chosen functional, with no U, gives the electrons' response to a uniform field, with local fields and exchange and correlation. The structure and magnetic order stay the ground state's, so a difference between functionals is the electrons' alone. Against about 20 crystals' measurements, the mean permittivity in PBEsol was typically 10% high, in r²SCAN 4% high and in HSE06 2% off, more at narrow gaps. Our DFT code, or in a repeat VASP, gives the permittivity and the Born charges, and our own scripts impose the crystal's symmetry and the charges' sum rule, and take square roots for the indices."}, "notes": ["Our DFT code calculated the response to a field by perturbation theory in HSE06, on the structure from r²SCAN+rVV10."], "values": {"electronic_permittivity_in_HSE06": 5.7, "refractive_index_in_HSE06": 2.387, "birefringence_in_HSE06": 0.33}, "structure": {"cell": {"a": 3.579, "c": 15.565}, "sites": [["Ga", "4f", "1/3", "2/3", 0.1717], ["S", "4f", "1/3", "2/3", 0.6029]], "relaxed_in": "r²SCAN+rVV10", "starting_structure": "a measured one from the Crystallography Open Database"}, "notes_on_the_results": {"notes": ["Electronic permittivity ε∞, with the ions held: 6.21 in the plane of a and b and 4.68 along c, with a mean of 5.70. Well below the gap and above the vibrations, the mean gives a refractive index of 2.387, and the birefringence is 0.330, with the lower index for a field along c.", "Born charges in e, as means over directions: Ga +1.86 (principal values +1.00, +2.29 and +2.29), S −1.86 (principal values −2.29, −2.29 and −1.00)."]}, "run_times": {"this_calculation": ["Our DFT code, HSE06 single point (8 atoms, 50 k-points): 13 s on 16 vCPUs (Intel Xeon).", "Our DFT code, HSE06 DFPT permittivity and Born charges with their ground state (8 atoms, 50 k-points, 784-point k-mesh for the field's response in a reduced basis, 16-point k-mesh for the exact exchange in that response): 44 min on 16 vCPUs (Intel Xeon).", "Together these used 12 vCPU-hours."]}}